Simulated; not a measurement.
{"formula": "V4O7F5", "space_group": "C2", "property": "band gap", "method": {"name": "HSE06, without phonons or spin–orbit coupling", "program": "dft", "known_error": "In our tests HSE06 and r²SCAN disagreed on which magnets are half-metals, as on Co₂MnSi and Co₂FeSi, and we have no test of one spin's gap against measurement."}, "notes": ["HSE06 exaggerates a metal's splitting of the spins, and can make a half-metal of one that really has no such gap, or no moments.", "The calculation keeps the crystal's symmetry, so it could miss a gap that needs orbitals or charges to order, or atoms to pair.", "The remaining notes are on the crystal's structure and ground state.", "r²SCAN+U can choose the wrong magnetic order, or give one to a crystal that really has none.", "A U can give moments to a compound with one d electron that really has none, as it does the metal SrVO₃, and VO₂, whose ions really pair."], "caution": "The crystal's structure or ground state is in some doubt; see the notes after the results.", "values": {"band_gap_eV": 0.0, "gap_of_one_spin_eV": 3.31, "sizes_of_the_largest_moments_within_atomic_spheres_μB": {"V": 0.39}}, "structure": {"cell": {"a": 9.039, "b": 5.145, "c": 8.659, "beta": 107.29}, "sites": [["V", "4c", 0.1056, 0, 0.8717], ["V", "4c", 0.1529, 0.528, 0.3811], ["O", "2a", 0, 0.1215, 0], ["O", "4c", 0.0028, 0.7521, 0.7916], ["O", "4c", 0.2437, 0.4587, 0.2444], ["O", "4c", 0.2455, 0.3094, 0.5374], ["F", "2b", 0, 0.609, 0.5], ["F", "4c", 0.0099, 0.2434, 0.7102], ["F", "4c", 0.2481, 0.8433, 0.0433]], "relaxed_in": "r²SCAN+U (U = 1 eV on V)", "starting_structure": "a calculated one from the Materials Project"}, "ground_state": {"method": "r²SCAN+U", "program": "dft", "energy_above_hull_meV_per_atom": 23, "band_gap_eV": 0.0, "magnetic_order": "ferromagnetic"}, "notes_on_the_results": {"notes": ["The valence and conduction bands overlap, by at least 0.29 eV.", "It is a half-metal in HSE06: the minority spin has a gap of 3.31 eV, with the Fermi level about 3.0 eV above the gap's lower edge.", "In r²SCAN+U it is a half-metal too.", "The remaining notes are on the crystal's structure and ground state.", "Another structure of this formula, one from the Materials Project in space group P1, lies 12 meV per atom below the crystal.", "The crystal comes out as a metal with its U, which suits insulators: a U favours moments, and an order of charges or orbitals that would open a gap can be missed."]}, "run_times": {"this_property": ["HSE06 single point with band energies, 2 runs (16 atoms, 100 k-points, bands at 9 k-points, spin-polarised): 59 s to 2.9 min each on 16 vCPUs.", "PBEsol+U single point, 2 runs (16 atoms, 15 k-points, spin-polarised): 13 s each on 4 vCPUs (Intel Xeon).", "PBEsol+U search for the lowest filling of the orbitals (16 atoms, 15 k-points, spin-polarised, light settings): 54 s on 4 vCPUs (Intel Xeon).", "Together these used 67 vCPU-minutes."]}}